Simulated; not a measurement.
{"material": "amorphous C₄₈H₂₇Si₂₅ at 2.115 g/cm³", "nominal_atomic_percent": {"C": 48.0, "H": 27.0, "Si": 25.0}, "how_its_cells_were_made": "Learned potentials (NEPs) cooled 6 melts of about 124 atoms (starting temperature 3500 to 4000 K) at 7.6 to 8.8 K/ps, at the stated density. Of several coolings of each, the amorphous one of lowest energy was annealed by the learned potential PET-MAD. The amorphous ones were 1 from NEP89 and 5 from the NEP fitted to PBEsol. VASP, in r²SCAN+rVV10 without spin, then relaxed each glass's atoms at 0 K. Springs hindered gas molecules from forming while it was hot. The density is an input. So fast a quench leaves far more dangling bonds than a real film has, and the composition may really crystallise or unmix.", "cell": "Number 1 of 6. One cell's values scatter about the glass's.", "atoms_in_the_cell": {"C": 60, "H": 34, "Si": 31}, "structure": {"method": "A learned potential's quench, last relaxed in r²SCAN+rVV10 by our DFT code.", "cubic_cell_side_angstrom": 10.847, "positions_angstrom": {"C": [[3.5, 6.47, 1.77], [4.09, 6.31, 6.42], [10.29, 4.72, 7.68], [5.66, 8.54, 0.38], [2.24, 4.97, 5.3], [10.68, 7.99, 7.99], [7.07, 2.04, 3.18], [0.57, 1.44, 3.61], [9.94, 1.75, 3.64], [6.45, 1.52, 4.32], [8.1, 3.23, 9.23], [8.6, 2.34, 8.04], [2.84, 3.78, 5.77], [0.7, 3.0, 10.11], [0.39, 6.19, 4.23], [3.94, 3.87, 6.75], [2.71, 0.82, 2.73], [7.19, 8.05, 0.24], [3.05, 1.31, 5.21], [6.3, 7.75, 8.05], [5.62, 4.21, 3.46], [1.24, 2.6, 4.25], [2.77, 9.47, 1.0], [4.54, 5.15, 7.13], [6.45, 3.28, 2.54], [3.75, 5.38, 0.73], [9.22, 5.53, 6.87], [3.42, 7.91, 9.04], [2.91, 6.21, 5.6], [8.76, 9.39, 5.2], [9.15, 1.59, 0.84], [1.02, 4.97, 4.49], [7.7, 8.35, 8.05], [2.37, 2.57, 5.12], [6.27, 0.08, 4.65], [9.78, 9.77, 9.82], [1.28, 0.62, 2.81], [10.81, 0.3, 6.95], [3.4, 0.77, 3.93], [5.24, 0.42, 1.78], [1.02, 7.39, 10.75], [9.08, 6.38, 9.68], [1.76, 10.01, 9.0], [6.1, 6.39, 8.91], [9.95, 8.97, 4.92], [2.29, 7.36, 5.12], [4.5, 10.62, 7.67], [6.89, 0.13, 10.01], [7.89, 10.07, 2.19], [0.79, 1.62, 10.09], [0.36, 8.7, 4.64], [10.69, 3.93, 10.76], [10.04, 3.32, 3.31], [3.81, 1.07, 10.27], [0.49, 3.73, 4.02], [4.57, 8.76, 3.33], [4.36, 2.66, 7.35], [5.38, 2.37, 8.26], [5.59, 5.22, 8.17], [1.0, 7.4, 4.62]], "H": [[5.43, 3.82, 4.46], [0.38, 5.29, 7.72], [2.77, 8.3, 5.32], [0.34, 1.23, 7.38], [9.19, 3.85, 3.74], [3.34, 5.62, 10.6], [4.65, 4.43, 3.02], [9.59, 1.68, 4.68], [3.93, 6.16, 2.73], [7.98, 1.45, 7.89], [1.38, 3.49, 9.39], [3.08, 6.94, 8.69], [3.28, 4.43, 1.04], [8.27, 4.99, 6.81], [0.65, 0.03, 6.14], [0.3, 8.93, 2.33], [0.64, 7.43, 7.53], [0.91, 7.29, 0.98], [10.53, 3.78, 7.18], [2.43, 6.54, 1.99], [9.84, 0.49, 6.52], [9.55, 5.73, 5.85], [3.63, 8.51, 3.83], [7.84, 5.48, 4.49], [1.02, 9.56, 4.56], [9.61, 1.99, 8.26], [8.53, 7.45, 2.76], [4.82, 5.19, 0.59], [10.28, 6.21, 3.72], [9.76, 8.17, 0.99], [5.79, 2.17, 4.89], [1.3, 6.4, 10.36], [8.62, 2.86, 7.08], [2.53, 9.19, 6.59]], "Si": [[0.05, 9.8, 8.27], [6.01, 7.77, 4.1], [7.87, 9.72, 6.83], [4.88, 10.62, 3.46], [6.39, 10.22, 0.86], [6.39, 3.73, 8.71], [2.24, 0.92, 9.26], [7.97, 9.44, 9.6], [0.99, 10.04, 1.64], [5.37, 7.74, 6.38], [9.06, 7.08, 7.9], [6.81, 5.69, 3.42], [3.4, 1.15, 7.03], [3.11, 9.37, 7.92], [7.68, 1.83, 10.57], [8.55, 1.0, 2.47], [7.59, 4.63, 1.46], [9.62, 4.61, 9.46], [2.23, 8.71, 10.25], [5.15, 7.89, 9.52], [5.76, 2.11, 1.2], [5.68, 10.12, 6.32], [3.57, 0.32, 1.05], [4.14, 8.24, 1.6], [10.47, 0.38, 0.07], [7.41, 9.59, 3.95], [5.24, 0.71, 9.15], [9.67, 3.4, 1.33], [10.33, 7.81, 9.88], [8.44, 8.39, 1.6], [7.39, 6.32, 10.36]]}}, "density": {"method": "It's an input.", "g_per_cm3": 2.12}, "pressure": {"method": "The static pressure at that density, in r²SCAN+rVV10 by our DFT code.", "known_error": "It was within 1.5 GPa of VASP's in 19 films. It depends on the quench, and isn't a prediction of a deposited film's stress.", "gpa": 0.2}, "thermal_conductivity": {"method": "Calculated by the harmonic theory of Allen and Feldman, in r²SCAN+rVV10 without spin, by our plane-wave PAW DFT code. That relaxed the cell's atoms again at its volume, to 0.003 eV/Å, and found its force constants by perturbation theory, at 500 eV and the k-point (¼, ¼, ¼). They were interpolated to 4×4×4 wavevectors. The long-ranged forces of the Born charges are left out in this cell, where the filled and empty levels at that k-point, which may be a defect's, lie within 0.5 eV, and the levels there are smeared by 0.05 eV. A mode's diffusivity sums its couplings to the others by the heat flux, and we gave that sum's delta function a Gaussian's standard deviation of 1.9 meV, which is four spacings of the lower half of the modes. The modes have Bose–Einstein statistics, and the structure is frozen at every temperature. Anharmonicity, the long free paths of sound waves, any electrons' heat and a film's interfaces are left out.", "known_error": "It failed its check, and can read far too low. For 17 films of silicon nitride, silicon and carbon at room temperature, it gave a median 0.7 of the measured value, and 0.4 to 1.0 for eight in ten. It told them apart no better than one constant does. Hydrogenated silicon came out at a third of the measured value, and a bulk diamond-like carbon at under a tenth. Three carbon films read 0.8 to 1.5 at room temperature, and 0.4 to 0.9 at 100 K.", "at_300_k_w_per_m_k": 0.825, "along_x_y_and_z_at_300_k_w_per_m_k": [0.899, 0.876, 0.699], "by_temperature_w_per_m_k": {"100 K": 0.354, "150 K": 0.541, "200 K": 0.671, "250 K": 0.762, "300 K": 0.825, "400 K": 0.904, "500 K": 0.949, "600 K": 0.976}}, "run_times": ["r²SCAN+rVV10 relaxation, perturbation theory and Allen–Feldman sums in our DFT code (125 atoms): 585 s on 16 vCPUs (AMD EPYC)."]}